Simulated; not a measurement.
{"material": "NiSi₂ on InAlP₂(110)", "family": "semiconductors under one contact", "design": {"semiconductor": "InAlP2", "face": "(110)", "contact": "NiSi2"}, "name": "NiSi₂ on InAlP₂(110)", "semiconductor": "InAlP2", "semiconductor_face": "(110)", "contact": "NiSi2", "contact_structure": "fluorite type", "contact_space_group": "Fm-3m", "spin": "none, so any magnetic order is left out", "terminating_element": null, "segregated_element": null, "method": "Periodic cells of alternating semiconductor and contact, each with two interfaces and its own orientation of the contact, which takes the strain. The learned potential PET-MAD chose each cell's endings and arrangement. Our DFT code then relaxed all but the semiconductor's middle in r²SCAN (PAW, 480 eV). A barrier joins r²SCAN's Fermi level to the bulk's HSE06 band edges through the electrostatic potential in that middle, with spin–orbit coupling in the valence edge. It and the interface energy are means of the cell's two interfaces. The interface energy is against the bulk semiconductor and the strained contact, whose strain energy is the learned potential's, at the chemical potentials given, which are in the middle of any range that is left free, and against the pure element for any added atoms. That with no reservoir has each cell at the potentials that favour it least, of those that the two crystals allow with the difference between the two mixed elements held as given. A relaxation has settled once its forces are under 0.12 eV/Å and the next step promises under 0.03 eV, or once they are under 0.35 eV/Å and two steps have gained under 0.03 eV.", "check_against_measurements": {"summary": "The calculated electron barriers were compared with 84 published values, for cleanly laid metals and a few silicides on 16 semiconductors, and their difference between two semiconductors under one contact was 0.42 eV off (root mean square), or 0.38 eV without two partly finished cases. Diamond, SiC, GaN and ZnO were then set aside, as their barriers had been 0.6 to 1.2 eV off in separate checks of changing the contact, and on the other eleven it was 0.30 eV off, against 0.58 eV for predicting none, with barriers that were 0.16 eV too low on average, and nearly 0.4 eV on ZnS, ZnTe and CdTe. The difference between two contacts on one III–V crystal was worse than predicting none, and so was that between two nitrides or other such compounds on Si or Ge. On Ge, counting a later comparison, six of the seven contacts that were calculated under 0.35 eV measure 0.49 to 0.60. The ordered alloys, InAs, GaSb, AlSb, AlP, BP, BAs, BeTe, CdSe, the polar faces of CdS, compound contacts on any of these but Si and Ge, hole barriers, interface energies and the effect of changing the face are unchecked.", "properties": {"electron barrier": {"bar": "missed, with an error in a change of 0.42 eV, against a bar of 0.40 and 1.50 for predicting no change, once two partly finished cases are counted", "least_change_taken_as_resolved": "0.45 eV"}}, "failed": {"a barrier's change between two contacts on one III–V crystal": "an error in a change of 0.22 eV, against a bar of 0.40 and 0.17 for predicting no change", "a barrier's change between two nitrides or other such compounds on Si or Ge": "an error in a change of 0.36 eV, against a bar of 0.40 and 0.26 for predicting no change"}}, "notes": ["every interface is clean and at 0 K; the search lets the outer 3 to 4 Å of each crystal mix, which for a reactive metal can take up most or all of the contact, as that may be only 11 Å thick", "the search is short and can miss the lowest arrangement, and the barriers have no image lowering or band bending", "the k-mesh is shifted to leave out the zone's centre, so states at a band's very edge aren't sampled; a negative barrier means that the Fermi level lies in the band, and its size is rough", "VASP supplied the band edges' small steps from the k-mesh to the true extrema, and the spin–orbit shift", "the two mixed elements' chemical potentials differ as the energies of formation of InP and AlP do, or as nearly as the contact allows", "InAlP₂ is an ordered crystal, which stands for the alloy with equal parts"], "electron_barrier_eV": 1.08, "hole_barrier_eV": 1.15, "hse06_band_gap_eV": 2.23, "interface_energy_J_per_m2": 0.81, "interface_energy_with_no_reservoir_J_per_m2": 1.12, "values_are": "means over the cells", "cells_without_a_result": 0, "barrier_standard_error_eV": 0.08, "barrier_standard_error_is": "from the 0.14 eV by which such a contact's cells usually scatter", "chemical_potentials_against_the_elements_eV": {"In": -0.36, "Al": -1.1, "P": -0.36, "Ni": -0.53, "Si": -0.26}, "cells": [{"contact_face": "(100)", "contact_strains_percent": [5.3, -0.4], "area_angstrom2": 91.3, "formula": "Al24In28Ni38P52Si60", "electron_barrier_eV": 1.22, "hole_barrier_eV": 1.02, "interface_energy_J_per_m2": 0.8, "k_mesh": [4, 2, 1], "largest_force_eV_per_angstrom": 0.062, "relaxation_settled": true, "thickest_mixed_layer_angstrom": 0.0, "contact_atoms": 98, "contact_atoms_over_3.6_angstrom_from_the_semiconductors": 68, "structure_from_the_learned_potential": {"lattice_angstrom": [[8.024, 0.0, 0.0], [0.0, 11.384, 0.0], [1.986, 1.869, 40.509]], "species": ["Ni", "Ni", "Ni", "Ni", "Ni", "Ni", "Si", "Si", "Si", "Si", "Si", "Si", "Si", "Si", "Si", "Si", "Si", "Si", "Ni", "Ni", "Ni", "Ni", "Ni", "Ni", "Ni", "P", "P", "In", "In", "In", "In", "P", "P", "P", "P", "Al", "Al", "P", "P", "Al", "Al", "In", "In", "In", "In", "P", "P", "P", "P", "Al", "P", "Al", "P", "Al", "P", "Al", "P", "In", "In", "In", "In", "P", "P", "P", "P", "Al", "P", "Al", "P", "Al", "P", "Al", "P", "In", "In", "In", "In", "P", "P", "P", "P", "Al", "P", "Al", "P", "Al", "P", "Al", "P", "In", "In", "In", "In", "P", "P", "P", "P", "Al", "P", "Al", "P", "Al", "P", "Al", "P", "P", "P", "P", "P", "In", "In", "In", "In", "Al", "Al", "P", "P", "Al", "Al", "P", "P", "P", "P", "In", "In", "In", "In", "P", "P", "Ni", "Ni", "Ni", "Ni", "Ni", "Ni", "Ni", "Si", "Si", "Si", "Si", "Si", "Si", "Si", "Si", "Si", "Si", "Si", "Si", "Ni", "Ni", "Ni", "Ni", "Ni", "Ni", "Si", "Si", "Si", "Si", "Si", "Si", "Si", "Si", "Si", "Si", "Si", "Si", "Ni", "Ni", "Ni", "Ni", "Ni", "Ni", "Si", "Si", "Si", "Si", "Si", "Si", "Si", "Si", "Si", "Si", "Si", "Si", "Ni", "Ni", "Ni", "Ni", "Ni", "Ni", "Si", "Si", "Si", "Si", "Si", "Si", "Si", "Si", "Si", "Si", "Si", "Si"], "cartesian_positions_angstrom": [[6.032, 1.236, -16.428], [2.022, 1.219, -16.386], [6.03, 8.756, -16.347], [6.034, 5.009, -16.405], [2.024, 5.018, -16.38], [2.021, 8.78, -16.296], [0.01, 5.014, -15.134], [4.037, 5.013, -15.133], [4.038, 1.242, -15.034], [8.029, 1.241, -15.033], [4.05, 8.736, -14.984], [8.012, 8.736, -14.986], [6.03, 3.081, -14.996], [2.018, 3.078, -14.983], [6.034, 10.731, -14.958], [6.03, 6.88, -14.895], [2.018, 6.886, -14.875], [2.022, 10.742, -14.842], [4.072, 10.73, -13.885], [7.995, 10.73, -13.884], [4.029, 3.176, -13.845], [8.03, 3.176, -13.846], [4.043, 6.762, -13.726], [8.016, 6.762, -13.727], [2.022, 10.377, -12.538], [4.033, 4.91, -12.257], [8.024, 4.91, -12.256], [2.014, 7.851, -12.171], [6.033, 8.04, -12.119], [2.017, 3.16, -12.098], [6.029, 3.146, -12.09], [4.064, 9.882, -11.88], [8.0, 9.885, -11.878], [2.014, 1.371, -10.233], [6.025, 1.397, -10.196], [4.031, 11.424, -10.1], [8.018, 11.425, -10.099], [6.025, 6.892, -9.873], [2.013, 6.874, -9.871], [4.024, 5.624, -9.936], [8.024, 5.624, -9.936], [2.01, 2.775, -8.069], [6.022, 2.788, -8.052], [2.01, 8.596, -8.019], [6.022, 8.596, -8.012], [4.017, 10.161, -8.049], [0.005, 10.161, -8.048], [4.015, 4.31, -7.981], [0.007, 4.31, -7.98], [0.0, 0.0, -6.018], [6.018, 6.986, -6.018], [0.0, 5.692, -6.018], [6.018, 1.294, -6.018], [4.012, 0.0, -6.018], [2.006, 6.986, -6.018], [4.012, 5.692, -6.018], [2.006, 1.294, -6.018], [6.018, 8.538, -4.012], [6.018, 2.846, -4.012], [2.006, 8.538, -4.012], [2.006, 2.846, -4.012], [0.0, 10.09, -4.012], [0.0, 4.398, -4.012], [4.012, 10.09, -4.012], [4.012, 4.398, -4.012], [0.0, 0.0, -2.006], [6.018, 6.986, -2.006], [0.0, 5.692, -2.006], [6.018, 1.294, -2.006], [4.012, 0.0, -2.006], [2.006, 6.986, -2.006], [4.012, 5.692, -2.006], [2.006, 1.294, -2.006], [6.018, 8.538, 0.0], [6.018, 2.846, 0.0], [2.006, 8.538, 0.0], [2.006, 2.846, 0.0], [0.0, 10.09, 0.0], [0.0, 4.398, 0.0], [4.012, 10.09, 0.0], [4.012, 4.398, 0.0], [0.0, 0.0, 2.006], [6.018, 6.986, 2.006], [0.0, 5.692, 2.006], [6.018, 1.294, 2.006], [4.012, 0.0, 2.006], [2.006, 6.986, 2.006], [4.012, 5.692, 2.006], [2.006, 1.294, 2.006], [6.018, 8.538, 4.012], [6.018, 2.846, 4.012], [2.006, 8.538, 4.012], [2.006, 2.846, 4.012], [0.0, 10.09, 4.012], [0.0, 4.398, 4.012], [4.012, 10.09, 4.012], [4.012, 4.398, 4.012], [0.0, 0.0, 6.018], [6.018, 6.986, 6.018], [0.0, 5.692, 6.018], [6.018, 1.294, 6.018], [4.012, 0.0, 6.018], [2.006, 6.986, 6.018], [4.012, 5.692, 6.018], [2.006, 1.294, 6.018], [4.006, 4.306, 7.977], [-0.003, 4.304, 7.976], [-0.004, 10.157, 8.046], [4.008, 10.158, 8.048], [6.012, 8.591, 8.016], [2.001, 8.592, 8.022], [6.012, 2.783, 8.055], [2.002, 2.773, 8.068], [8.009, 5.615, 9.934], [4.009, 5.617, 9.936], [1.998, 6.867, 9.872], [6.011, 6.884, 9.876], [8.005, 11.416, 10.096], [4.015, 11.413, 10.102], [6.01, 1.384, 10.193], [2.0, 1.361, 10.226], [7.981, 9.874, 11.872], [4.044, 9.865, 11.876], [6.005, 3.138, 12.081], [1.994, 3.15, 12.088], [6.016, 8.028, 12.125], [1.989, 7.832, 12.176], [7.998, 4.901, 12.252], [4.007, 4.9, 12.252], [2.002, 10.358, 12.536], [7.993, 6.742, 13.734], [4.016, 6.741, 13.735], [8.011, 3.166, 13.835], [4.009, 3.166, 13.836], [7.973, 10.715, 13.88], [4.049, 10.715, 13.882], [1.999, 10.731, 14.838], [1.993, 6.863, 14.879], [6.006, 6.862, 14.896], [6.013, 10.718, 14.954], [1.998, 3.061, 14.975], [6.01, 3.064, 14.987], [7.989, 8.723, 14.982], [4.028, 8.723, 14.982], [8.007, 1.23, 15.028], [4.017, 1.23, 15.029], [4.014, 4.991, 15.14], [-0.013, 4.992, 15.14], [1.999, 8.765, 16.297], [2.002, 4.985, 16.392], [6.014, 4.976, 16.414], [6.011, 8.741, 16.349], [2.0, 1.206, 16.38], [6.014, 1.222, 16.422], [0.002, 8.766, 17.561], [-0.001, 4.98, 17.645], [0.003, 1.196, 17.604], [3.999, 8.768, 17.559], [4.006, 4.979, 17.644], [4.0, 1.195, 17.602], [6.012, 10.661, 17.62], [6.013, 6.886, 17.663], [6.012, 3.088, 17.707], [2.0, 10.662, 17.608], [2.0, 6.903, 17.645], [2.0, 3.082, 17.686], [4.001, 6.889, 18.948], [4.0, 3.074, 18.983], [4.007, 10.666, 18.923], [0.004, 6.889, 18.957], [0.004, 3.077, 18.985], [-0.004, 10.664, 18.925], [6.011, 6.889, 20.209], [6.013, 3.066, 20.248], [6.013, 10.67, 20.204], [2.007, 6.888, 20.212], [2.005, 3.068, 20.252], [2.004, 10.67, 20.199], [4.006, 8.786, 20.272], [4.004, 4.991, 20.284], [4.004, 1.162, 20.301], [-0.004, 8.788, 20.276], [-0.0, 4.99, 20.288], [-0.004, 1.162, 20.297], [2.011, 4.986, 21.552], [2.002, 1.157, 21.58], [2.01, 8.786, 21.548], [6.007, 4.985, 21.543], [6.012, 1.159, 21.577], [6.006, 8.784, 21.546], [4.01, 4.982, 22.839], [4.008, 1.158, 22.895], [4.009, 8.794, 22.849], [-0.004, 4.989, 22.818], [-0.004, 1.157, 22.883], [-0.003, 8.779, 22.83], [2.004, 6.889, 22.87], [2.008, 3.08, 22.903], [2.006, 10.652, 22.945], [6.009, 6.887, 22.869], [6.004, 3.082, 22.902], [6.004, 10.652, 22.944]]}, "structure_relaxed_in_r2scan": {"lattice_angstrom": [[8.024, 0.0, 0.0], [0.0, 11.384, 0.0], [1.988, 1.88, 40.495]], "species": ["Ni", "Ni", "Ni", "Ni", "Ni", "Ni", "Si", "Si", "Si", "Si", "Si", "Si", "Si", "Si", "Si", "Si", "Si", "Si", "Ni", "Ni", "Ni", "Ni", "Ni", "Ni", "Ni", "P", "P", "In", "In", "In", "In", "P", "P", "P", "P", "Al", "Al", "P", "P", "Al", "Al", "In", "In", "In", "In", "P", "P", "P", "P", "Al", "P", "Al", "P", "Al", "P", "Al", "P", "In", "In", "In", "In", "P", "P", "P", "P", "Al", "P", "Al", "P", "Al", "P", "Al", "P", "In", "In", "In", "In", "P", "P", "P", "P", "Al", "P", "Al", "P", "Al", "P", "Al", "P", "In", "In", "In", "In", "P", "P", "P", "P", "Al", "P", "Al", "P", "Al", "P", "Al", "P", "P", "P", "P", "P", "In", "In", "In", "In", "Al", "Al", "P", "P", "Al", "Al", "P", "P", "P", "P", "In", "In", "In", "In", "P", "P", "Ni", "Ni", "Ni", "Ni", "Ni", "Ni", "Ni", "Si", "Si", "Si", "Si", "Si", "Si", "Si", "Si", "Si", "Si", "Si", "Si", "Ni", "Ni", "Ni", "Ni", "Ni", "Ni", "Si", "Si", "Si", "Si", "Si", "Si", "Si", "Si", "Si", "Si", "Si", "Si", "Ni", "Ni", "Ni", "Ni", "Ni", "Ni", "Si", "Si", "Si", "Si", "Si", "Si", "Si", "Si", "Si", "Si", "Si", "Si", "Ni", "Ni", "Ni", "Ni", "Ni", "Ni", "Si", "Si", "Si", "Si", "Si", "Si", "Si", "Si", "Si", "Si", "Si", "Si"], "cartesian_positions_angstrom": [[6.029, 1.231, -16.442], [2.02, 1.215, -16.413], [6.029, 8.733, -16.359], [6.028, 5.016, -16.418], [2.019, 5.01, -16.382], [2.018, 8.766, -16.294], [-0.006, 4.986, -15.127], [4.042, 4.986, -15.126], [4.034, 1.236, -15.054], [8.027, 1.235, -15.055], [4.057, 8.71, -14.986], [8.0, 8.709, -14.986], [6.029, 3.082, -15.006], [2.018, 3.065, -14.99], [6.031, 10.724, -14.98], [6.028, 6.876, -14.866], [2.017, 6.868, -14.871], [2.02, 10.742, -14.898], [4.063, 10.712, -13.905], [8.0, 10.712, -13.907], [4.025, 3.148, -13.845], [8.034, 3.148, -13.846], [4.035, 6.73, -13.723], [8.021, 6.729, -13.724], [2.019, 10.252, -12.61], [4.033, 4.881, -12.235], [8.024, 4.879, -12.234], [2.012, 7.784, -12.179], [6.034, 8.108, -12.124], [2.017, 3.147, -12.097], [6.028, 3.122, -12.106], [4.042, 9.883, -11.864], [8.019, 9.889, -11.862], [2.013, 1.41, -10.199], [6.024, 1.409, -10.192], [4.022, 11.447, -10.091], [8.027, 11.45, -10.089], [6.026, 6.894, -9.9], [2.013, 6.858, -9.865], [4.03, 5.622, -9.927], [8.02, 5.62, -9.926], [2.011, 2.793, -8.051], [6.022, 2.788, -8.047], [2.01, 8.601, -8.027], [6.022, 8.591, -8.024], [4.018, 10.16, -8.049], [0.002, 10.16, -8.049], [4.02, 4.314, -7.969], [0.0, 4.313, -7.968], [0.0, 0.0, -6.018], [6.018, 6.986, -6.018], [0.0, 5.692, -6.018], [6.018, 1.294, -6.018], [4.012, 0.0, -6.018], [2.006, 6.986, -6.018], [4.012, 5.692, -6.018], [2.006, 1.294, -6.018], [6.018, 8.538, -4.012], [6.018, 2.846, -4.012], [2.006, 8.538, -4.012], [2.006, 2.846, -4.012], [0.0, 10.09, -4.012], [0.0, 4.398, -4.012], [4.012, 10.09, -4.012], [4.012, 4.398, -4.012], [0.0, 0.0, -2.006], [6.018, 6.986, -2.006], [0.0, 5.692, -2.006], [6.018, 1.294, -2.006], [4.012, 0.0, -2.006], [2.006, 6.986, -2.006], [4.012, 5.692, -2.006], [2.006, 1.294, -2.006], [6.018, 8.538, 0.0], [6.018, 2.846, 0.0], [2.006, 8.538, 0.0], [2.006, 2.846, 0.0], [0.0, 10.09, 0.0], [0.0, 4.398, 0.0], [4.012, 10.09, 0.0], [4.012, 4.398, 0.0], [0.0, 0.0, 2.006], [6.018, 6.986, 2.006], [0.0, 5.692, 2.006], [6.018, 1.294, 2.006], [4.012, 0.0, 2.006], [2.006, 6.986, 2.006], [4.012, 5.692, 2.006], [2.006, 1.294, 2.006], [6.018, 8.538, 4.012], [6.018, 2.846, 4.012], [2.006, 8.538, 4.012], [2.006, 2.846, 4.012], [0.0, 10.09, 4.012], [0.0, 4.398, 4.012], [4.012, 10.09, 4.012], [4.012, 4.398, 4.012], [0.0, 0.0, 6.018], [6.018, 6.986, 6.018], [0.0, 5.692, 6.018], [6.018, 1.294, 6.018], [4.012, 0.0, 6.018], [2.006, 6.986, 6.018], [4.012, 5.692, 6.018], [2.006, 1.294, 6.018], [4.013, 4.313, 7.97], [-0.007, 4.312, 7.969], [-0.005, 10.158, 8.049], [4.011, 10.158, 8.05], [6.015, 8.588, 8.029], [2.003, 8.598, 8.032], [6.014, 2.787, 8.048], [2.004, 2.791, 8.053], [8.008, 5.615, 9.93], [4.017, 5.616, 9.931], [2.001, 6.855, 9.872], [6.013, 6.889, 9.905], [8.017, 11.445, 10.093], [4.012, 11.441, 10.096], [6.013, 1.405, 10.191], [2.003, 1.406, 10.199], [8.003, 9.878, 11.861], [4.027, 9.874, 11.865], [6.01, 3.114, 12.107], [1.999, 3.143, 12.097], [6.018, 8.087, 12.139], [1.994, 7.761, 12.197], [8.004, 4.872, 12.238], [4.015, 4.873, 12.238], [2.003, 10.236, 12.61], [8.001, 6.71, 13.742], [4.012, 6.709, 13.744], [8.016, 3.135, 13.843], [4.007, 3.135, 13.844], [7.98, 10.705, 13.904], [4.046, 10.704, 13.907], [2.0, 10.732, 14.899], [1.995, 6.839, 14.893], [6.008, 6.853, 14.883], [6.014, 10.721, 14.985], [2.0, 3.047, 14.99], [6.012, 3.064, 15.005], [7.981, 8.698, 14.981], [4.039, 8.698, 14.983], [8.006, 1.224, 15.059], [4.017, 1.224, 15.059], [4.021, 4.963, 15.142], [-0.022, 4.964, 15.141], [1.998, 8.756, 16.301], [1.998, 4.97, 16.408], [6.012, 4.979, 16.439], [6.011, 8.729, 16.364], [2.0, 1.205, 16.41], [6.013, 1.224, 16.442], [-0.004, 8.759, 17.572], [-0.001, 4.977, 17.662], [-0.003, 1.203, 17.635], [4.002, 8.76, 17.572], [4.0, 4.974, 17.66], [4.004, 1.204, 17.633], [6.013, 10.656, 17.628], [6.013, 6.887, 17.681], [6.012, 3.082, 17.728], [1.999, 10.657, 17.621], [1.998, 6.896, 17.646], [1.999, 3.077, 17.707], [3.991, 6.89, 18.953], [3.995, 3.08, 19.006], [4.006, 10.663, 18.929], [0.009, 6.892, 18.965], [0.004, 3.08, 19.007], [-0.007, 10.659, 18.931], [6.006, 6.894, 20.21], [6.01, 3.072, 20.262], [6.01, 10.667, 20.199], [2.006, 6.892, 20.218], [2.001, 3.077, 20.269], [2.001, 10.668, 20.199], [4.005, 8.784, 20.258], [4.0, 5.001, 20.277], [4.004, 1.158, 20.29], [-0.004, 8.786, 20.265], [0.002, 4.998, 20.282], [-0.004, 1.157, 20.29], [2.01, 5.0, 21.544], [1.999, 1.154, 21.559], [2.015, 8.791, 21.526], [6.003, 5.001, 21.529], [6.012, 1.154, 21.557], [5.998, 8.787, 21.523], [4.009, 4.992, 22.821], [4.007, 1.157, 22.877], [4.007, 8.794, 22.837], [-0.008, 4.995, 22.801], [-0.007, 1.154, 22.871], [-0.007, 8.782, 22.799], [2.006, 6.9, 22.855], [2.004, 3.088, 22.867], [2.003, 10.646, 22.925], [6.008, 6.897, 22.853], [6.01, 3.09, 22.864], [6.009, 10.645, 22.923]]}}, {"contact_face": "(100)", "contact_strains_percent": [5.7, -0.7], "area_angstrom2": 91.3, "formula": "Al24In28Ni39P52Si60", "electron_barrier_eV": 1.05, "hole_barrier_eV": 1.18, "interface_energy_J_per_m2": 0.9, "k_mesh": [6, 2, 1], "largest_force_eV_per_angstrom": 0.075, "relaxation_settled": true, "thickest_mixed_layer_angstrom": 0.0, "contact_atoms": 99, "contact_atoms_over_3.6_angstrom_from_the_semiconductors": 60, "structure_from_the_learned_potential": {"lattice_angstrom": [[0.0, 5.692, 0.0], [-16.047, 0.0, 0.0], [-3.793, 0.093, 40.342]], "species": ["Ni", "Ni", "Ni", "Ni", "Ni", "Ni", "Si", "Si", "Si", "Si", "Si", "Si", "Si", "Si", "Si", "Si", "Si", "Si", "Ni", "Ni", "Ni", "Ni", "Ni", "Ni", "Ni", "Ni", "In", "P", "P", "P", "In", "In", "In", "P", "P", "Al", "P", "P", "Al", "Al", "Al", "P", "In", "In", "In", "In", "P", "P", "P", "P", "Al", "P", "Al", "P", "Al", "P", "Al", "P", "In", "In", "In", "In", "P", "P", "P", "P", "Al", "P", "Al", "P", "Al", "P", "Al", "P", "In", "In", "In", "In", "P", "P", "P", "P", "Al", "P", "Al", "P", "Al", "P", "Al", "P", "In", "In", "In", "In", "P", "P", "P", "P", "Al", "P", "Al", "P", "Al", "P", "Al", "P", "P", "P", "P", "In", "In", "P", "In", "In", "P", "Al", "Al", "Al", "P", "P", "Al", "P", "In", "In", "In", "P", "P", "P", "P", "In", "Ni", "Ni", "Ni", "Ni", "Ni", "Ni", "Ni", "Si", "Si", "Si", "Si", "Si", "Si", "Si", "Si", "Si", "Si", "Si", "Si", "Ni", "Ni", "Ni", "Ni", "Ni", "Ni", "Si", "Si", "Si", "Si", "Si", "Si", "Si", "Si", "Si", "Si", "Si", "Si", "Ni", "Ni", "Ni", "Ni", "Ni", "Ni", "Si", "Si", "Si", "Si", "Si", "Si", "Si", "Si", "Si", "Si", "Si", "Si", "Ni", "Ni", "Ni", "Ni", "Ni", "Ni", "Si", "Si", "Si", "Si", "Si", "Si", "Si", "Si", "Si", "Si", "Si", "Si"], "cartesian_positions_angstrom": [[-2.3, 3.415, -16.473], [-5.006, 0.619, -16.374], [-7.696, 3.433, -16.316], [-15.679, 0.594, -16.319], [-12.944, 3.446, -16.279], [-10.342, 0.67, -16.298], [-3.594, 4.834, -15.136], [-1.096, 4.828, -15.061], [-8.994, 4.936, -15.001], [-14.3, 4.788, -14.984], [-3.629, 2.093, -15.039], [-11.672, 4.962, -14.936], [-6.387, 4.822, -14.962], [-1.054, 1.993, -14.989], [-9.037, 2.078, -14.9], [-6.349, 2.11, -14.911], [-14.338, 2.045, -14.901], [-11.654, 2.077, -14.779], [-4.983, 0.553, -13.859], [-15.818, 3.4, -13.834], [-4.858, 3.535, -13.823], [-2.419, 0.621, -13.811], [-15.741, 0.344, -13.774], [-7.692, 0.568, -13.708], [-13.051, 0.594, -13.736], [-10.307, 3.729, -13.622], [-9.398, 1.922, -12.16], [-3.698, 4.909, -12.356], [-12.046, 4.677, -12.345], [-8.268, 4.531, -12.178], [-1.935, 2.921, -12.157], [-6.397, 2.55, -12.082], [-13.838, 2.841, -12.071], [-15.882, 4.627, -11.976], [-2.001, 1.411, -10.074], [-3.986, 5.738, -10.121], [-6.078, 1.191, -9.988], [-13.986, 1.328, -10.04], [-12.026, 5.643, -10.134], [-8.085, 5.52, -9.973], [-16.036, 5.797, -9.97], [-10.026, 1.196, -9.889], [-5.973, 2.811, -8.04], [-14.031, 2.859, -8.019], [-2.009, 2.885, -8.013], [-10.059, 2.875, -7.994], [-4.013, 4.433, -8.082], [-16.038, 4.424, -8.019], [-12.046, 4.421, -8.057], [-7.997, 4.313, -7.962], [-12.035, 0.0, -6.018], [-14.041, 1.294, -6.018], [-8.024, 0.0, -6.018], [-10.03, 1.294, -6.018], [-4.012, 0.0, -6.018], [-6.018, 1.294, -6.018], [-16.047, 0.0, -6.018], [-2.006, 1.294, -6.018], [-14.041, 2.846, -4.012], [-10.03, 2.846, -4.012], [-6.018, 2.846, -4.012], [-2.006, 2.846, -4.012], [-12.035, 4.398, -4.012], [-8.024, 4.398, -4.012], [-4.012, 4.398, -4.012], [-16.047, 4.398, -4.012], [-12.035, 0.0, -2.006], [-14.041, 1.294, -2.006], [-8.024, 0.0, -2.006], [-10.03, 1.294, -2.006], [-4.012, 0.0, -2.006], [-6.018, 1.294, -2.006], [-16.047, 0.0, -2.006], [-2.006, 1.294, -2.006], [-14.041, 2.846, 0.0], [-10.03, 2.846, 0.0], [-6.018, 2.846, 0.0], [-2.006, 2.846, 0.0], [-12.035, 4.398, 0.0], [-8.024, 4.398, 0.0], [-4.012, 4.398, 0.0], [-16.047, 4.398, 0.0], [-12.035, 0.0, 2.006], [-14.041, 1.294, 2.006], [-8.024, 0.0, 2.006], [-10.03, 1.294, 2.006], [-4.012, 0.0, 2.006], [-6.018, 1.294, 2.006], [-16.047, 0.0, 2.006], [-2.006, 1.294, 2.006], [-14.041, 2.846, 4.012], [-10.03, 2.846, 4.012], [-6.018, 2.846, 4.012], [-2.006, 2.846, 4.012], [-12.035, 4.398, 4.012], [-8.024, 4.398, 4.012], [-4.012, 4.398, 4.012], [-16.047, 4.398, 4.012], [-12.035, 0.0, 6.018], [-14.041, 1.294, 6.018], [-8.024, 0.0, 6.018], [-10.03, 1.294, 6.018], [-4.012, 0.0, 6.018], [-6.018, 1.294, 6.018], [-16.047, 0.0, 6.018], [-2.006, 1.294, 6.018], [-8.051, 4.347, 7.977], [-3.965, 4.365, 8.003], [-12.042, 4.402, 8.038], [-14.088, 2.923, 7.964], [-6.001, 2.902, 7.973], [-0.035, 4.465, 8.105], [-10.059, 2.824, 8.026], [-1.972, 2.796, 8.073], [-6.032, 1.266, 9.884], [-7.971, 5.608, 9.962], [-4.094, 5.62, 10.01], [-12.094, 5.728, 10.022], [-14.038, 1.41, 9.967], [-10.007, 1.189, 9.989], [-16.014, 5.751, 10.178], [-2.063, 1.247, 10.115], [-13.793, 2.801, 12.071], [-9.711, 2.539, 12.093], [-2.506, 2.778, 12.114], [-7.906, 4.713, 12.189], [-4.307, 4.664, 12.208], [-15.55, 4.713, 12.315], [-12.34, 5.102, 12.326], [-6.099, 1.433, 12.387], [-10.12, 5.102, 12.439], [-6.139, 3.795, 13.512], [-14.068, 0.524, 13.547], [-3.665, 0.669, 13.663], [-8.505, 0.762, 13.68], [-11.554, 3.496, 13.705], [-0.746, 3.57, 13.802], [-10.083, 5.042, 14.749], [-15.455, 1.995, 14.777], [-2.126, 2.036, 14.797], [-4.803, 2.242, 14.836], [-10.096, 2.07, 14.817], [-2.143, 5.039, 14.814], [-12.822, 2.015, 14.817], [-7.389, 2.281, 14.868], [-15.453, 4.991, 14.899], [-4.802, 4.949, 14.965], [-12.8, 4.931, 14.947], [-7.411, 4.992, 14.972], [-8.802, 3.573, 16.21], [-11.449, 0.673, 16.207], [-14.146, 3.478, 16.211], [-3.439, 3.539, 16.231], [-6.087, 0.779, 16.27], [-0.755, 0.682, 16.235], [-2.09, 2.123, 17.483], [-15.467, 4.927, 17.501], [-7.46, 2.161, 17.502], [-4.765, 4.995, 17.517], [-12.793, 2.092, 17.476], [-10.128, 4.967, 17.49], [-4.75, 2.146, 17.522], [-2.09, 4.956, 17.478], [-10.128, 2.13, 17.471], [-7.446, 5.004, 17.508], [-15.478, 2.098, 17.478], [-12.804, 4.935, 17.496], [-6.109, 3.571, 18.818], [-3.409, 0.695, 18.825], [-11.471, 3.53, 18.81], [-8.797, 0.715, 18.814], [-0.755, 3.534, 18.825], [-14.134, 0.682, 18.804], [-2.077, 4.965, 20.126], [-15.464, 2.113, 20.128], [-7.458, 4.978, 20.108], [-4.753, 2.135, 20.113], [-12.799, 4.96, 20.116], [-10.138, 2.118, 20.116], [-4.748, 4.961, 20.122], [-2.078, 2.112, 20.13], [-10.137, 4.972, 20.103], [-7.452, 2.136, 20.108], [-15.47, 4.968, 20.127], [-12.805, 2.116, 20.117], [-6.1, 0.697, 21.402], [-3.399, 3.535, 21.445], [-11.474, 0.688, 21.428], [-8.81, 3.551, 21.416], [-0.75, 0.695, 21.452], [-14.133, 3.557, 21.433], [-2.064, 2.122, 22.792], [-15.447, 4.99, 22.768], [-7.467, 2.101, 22.7], [-4.745, 4.984, 22.712], [-12.803, 2.127, 22.741], [-10.141, 4.963, 22.752], [-4.737, 2.074, 22.722], [-2.068, 4.95, 22.774], [-10.145, 2.131, 22.744], [-7.462, 4.982, 22.684], [-15.46, 2.133, 22.776], [-12.814, 4.993, 22.765]]}, "structure_relaxed_in_r2scan": {"lattice_angstrom": [[0.0, 5.692, 0.0], [-16.047, 0.0, 0.0], [-3.784, 0.1, 40.317]], "species": ["Ni", "Ni", "Ni", "Ni", "Ni", "Ni", "Si", "Si", "Si", "Si", "Si", "Si", "Si", "Si", "Si", "Si", "Si", "Si", "Ni", "Ni", "Ni", "Ni", "Ni", "Ni", "Ni", "Ni", "In", "P", "P", "P", "In", "In", "In", "P", "P", "Al", "P", "P", "Al", "Al", "Al", "P", "In", "In", "In", "In", "P", "P", "P", "P", "Al", "P", "Al", "P", "Al", "P", "Al", "P", "In", "In", "In", "In", "P", "P", "P", "P", "Al", "P", "Al", "P", "Al", "P", "Al", "P", "In", "In", "In", "In", "P", "P", "P", "P", "Al", "P", "Al", "P", "Al", "P", "Al", "P", "In", "In", "In", "In", "P", "P", "P", "P", "Al", "P", "Al", "P", "Al", "P", "Al", "P", "P", "P", "P", "In", "In", "P", "In", "In", "P", "Al", "Al", "Al", "P", "P", "Al", "P", "In", "In", "In", "P", "P", "P", "P", "In", "Ni", "Ni", "Ni", "Ni", "Ni", "Ni", "Ni", "Si", "Si", "Si", "Si", "Si", "Si", "Si", "Si", "Si", "Si", "Si", "Si", "Ni", "Ni", "Ni", "Ni", "Ni", "Ni", "Si", "Si", "Si", "Si", "Si", "Si", "Si", "Si", "Si", "Si", "Si", "Si", "Ni", "Ni", "Ni", "Ni", "Ni", "Ni", "Si", "Si", "Si", "Si", "Si", "Si", "Si", "Si", "Si", "Si", "Si", "Si", "Ni", "Ni", "Ni", "Ni", "Ni", "Ni", "Si", "Si", "Si", "Si", "Si", "Si", "Si", "Si", "Si", "Si", "Si", "Si"], "cartesian_positions_angstrom": [[-2.303, 3.417, -16.458], [-5.026, 0.606, -16.374], [-7.713, 3.406, -16.325], [-15.684, 0.588, -16.324], [-12.933, 3.432, -16.274], [-10.35, 0.658, -16.301], [-3.61, 4.817, -15.109], [-1.085, 4.818, -15.038], [-9.004, 4.924, -15.0], [-14.306, 4.789, -14.978], [-3.634, 2.083, -15.015], [-11.678, 4.952, -14.919], [-6.42, 4.818, -14.954], [-1.081, 1.982, -14.975], [-9.049, 2.07, -14.889], [-6.374, 2.081, -14.906], [-14.311, 2.041, -14.889], [-11.64, 2.07, -14.768], [-4.985, 0.552, -13.86], [-15.81, 3.383, -13.843], [-4.908, 3.519, -13.838], [-2.424, 0.576, -13.811], [-15.737, 0.392, -13.777], [-7.73, 0.553, -13.688], [-13.043, 0.58, -13.739], [-10.311, 3.738, -13.603], [-9.426, 1.899, -12.167], [-3.722, 4.848, -12.337], [-12.038, 4.686, -12.328], [-8.268, 4.493, -12.133], [-1.891, 2.955, -12.15], [-6.428, 2.526, -12.085], [-13.836, 2.857, -12.058], [-15.842, 4.629, -11.977], [-2.005, 1.408, -10.093], [-3.986, 5.729, -10.122], [-6.073, 1.187, -9.984], [-13.992, 1.338, -10.027], [-12.034, 5.652, -10.124], [-8.081, 5.525, -9.967], [-16.037, 5.801, -9.971], [-10.027, 1.193, -9.888], [-5.972, 2.816, -8.039], [-14.029, 2.867, -8.017], [-2.006, 2.878, -8.026], [-10.055, 2.878, -7.998], [-4.006, 4.432, -8.078], [-16.041, 4.426, -8.02], [-12.044, 4.423, -8.052], [-7.998, 4.318, -7.955], [-12.035, 0.0, -6.018], [-14.041, 1.294, -6.018], [-8.024, 0.0, -6.018], [-10.03, 1.294, -6.018], [-4.012, 0.0, -6.018], [-6.018, 1.294, -6.018], [-16.047, 0.0, -6.018], [-2.006, 1.294, -6.018], [-14.041, 2.846, -4.012], [-10.03, 2.846, -4.012], [-6.018, 2.846, -4.012], [-2.006, 2.846, -4.012], [-12.035, 4.398, -4.012], [-8.024, 4.398, -4.012], [-4.012, 4.398, -4.012], [-16.047, 4.398, -4.012], [-12.035, 0.0, -2.006], [-14.041, 1.294, -2.006], [-8.024, 0.0, -2.006], [-10.03, 1.294, -2.006], [-4.012, 0.0, -2.006], [-6.018, 1.294, -2.006], [-16.047, 0.0, -2.006], [-2.006, 1.294, -2.006], [-14.041, 2.846, 0.0], [-10.03, 2.846, 0.0], [-6.018, 2.846, 0.0], [-2.006, 2.846, 0.0], [-12.035, 4.398, 0.0], [-8.024, 4.398, 0.0], [-4.012, 4.398, 0.0], [-16.047, 4.398, 0.0], [-12.035, 0.0, 2.006], [-14.041, 1.294, 2.006], [-8.024, 0.0, 2.006], [-10.03, 1.294, 2.006], [-4.012, 0.0, 2.006], [-6.018, 1.294, 2.006], [-16.047, 0.0, 2.006], [-2.006, 1.294, 2.006], [-14.041, 2.846, 4.012], [-10.03, 2.846, 4.012], [-6.018, 2.846, 4.012], [-2.006, 2.846, 4.012], [-12.035, 4.398, 4.012], [-8.024, 4.398, 4.012], [-4.012, 4.398, 4.012], [-16.047, 4.398, 4.012], [-12.035, 0.0, 6.018], [-14.041, 1.294, 6.018], [-8.024, 0.0, 6.018], [-10.03, 1.294, 6.018], [-4.012, 0.0, 6.018], [-6.018, 1.294, 6.018], [-16.047, 0.0, 6.018], [-2.006, 1.294, 6.018], [-8.046, 4.351, 7.975], [-3.967, 4.376, 8.001], [-12.045, 4.399, 8.028], [-14.088, 2.916, 7.97], [-5.996, 2.905, 7.981], [-0.028, 4.467, 8.096], [-10.057, 2.829, 8.026], [-1.969, 2.81, 8.063], [-6.022, 1.283, 9.903], [-7.957, 5.624, 9.953], [-4.077, 5.636, 10.01], [-12.107, 5.731, 9.998], [-14.04, 1.411, 9.973], [-10.007, 1.178, 9.968], [-16.009, 5.756, 10.166], [-2.046, 1.255, 10.081], [-13.812, 2.794, 12.092], [-9.711, 2.532, 12.084], [-2.509, 2.716, 12.122], [-7.899, 4.721, 12.168], [-4.274, 4.639, 12.175], [-15.562, 4.712, 12.309], [-12.304, 5.085, 12.302], [-6.092, 1.47, 12.408], [-10.102, 5.072, 12.473], [-6.12, 3.876, 13.508], [-14.054, 0.493, 13.572], [-3.653, 0.663, 13.67], [-8.504, 0.78, 13.684], [-11.562, 3.469, 13.71], [-0.742, 3.534, 13.812], [-10.091, 5.042, 14.768], [-15.456, 1.974, 14.792], [-2.121, 2.022, 14.822], [-4.821, 2.221, 14.843], [-10.106, 2.05, 14.822], [-2.139, 5.022, 14.828], [-12.821, 2.002, 14.833], [-7.361, 2.274, 14.872], [-15.47, 4.977, 14.887], [-4.791, 4.969, 14.985], [-12.783, 4.908, 14.952], [-7.413, 5.022, 14.983], [-8.801, 3.564, 16.211], [-11.449, 0.668, 16.233], [-14.146, 3.472, 16.225], [-3.449, 3.519, 16.242], [-6.089, 0.759, 16.337], [-0.756, 0.665, 16.256], [-2.084, 2.116, 17.495], [-15.469, 4.917, 17.505], [-7.471, 2.154, 17.528], [-4.758, 4.982, 17.542], [-12.787, 2.09, 17.479], [-10.131, 4.953, 17.501], [-4.747, 2.133, 17.557], [-2.092, 4.939, 17.484], [-10.136, 2.131, 17.473], [-7.458, 4.994, 17.531], [-15.486, 2.098, 17.48], [-12.81, 4.927, 17.491], [-6.115, 3.571, 18.841], [-3.389, 0.689, 18.84], [-11.481, 3.522, 18.808], [-8.821, 0.714, 18.824], [-0.758, 3.525, 18.828], [-14.135, 0.684, 18.803], [-2.067, 4.961, 20.127], [-15.468, 2.108, 20.123], [-7.473, 4.982, 20.119], [-4.748, 2.128, 20.121], [-12.803, 4.954, 20.106], [-10.155, 2.117, 20.124], [-4.744, 4.966, 20.133], [-2.071, 2.111, 20.136], [-10.155, 4.964, 20.103], [-7.465, 2.132, 20.116], [-15.48, 4.969, 20.115], [-12.813, 2.113, 20.114], [-6.107, 0.708, 21.394], [-3.386, 3.54, 21.439], [-11.494, 0.677, 21.416], [-8.835, 3.551, 21.409], [-0.748, 0.695, 21.44], [-14.141, 3.563, 21.419], [-2.063, 2.119, 22.78], [-15.45, 4.997, 22.752], [-7.478, 2.113, 22.696], [-4.752, 4.984, 22.701], [-12.811, 2.12, 22.717], [-10.155, 4.964, 22.751], [-4.733, 2.08, 22.712], [-2.057, 4.951, 22.773], [-10.156, 2.112, 22.726], [-7.461, 4.97, 22.674], [-15.459, 2.121, 22.758], [-12.821, 4.983, 22.756]]}}, {"contact_face": "(110)", "contact_strains_percent": [5.7, 5.3], "area_angstrom2": 45.7, "formula": "Al12In14Ni17P26Si31", "electron_barrier_eV": 0.98, "hole_barrier_eV": 1.25, "interface_energy_J_per_m2": 0.73, "k_mesh": [4, 4, 1], "largest_force_eV_per_angstrom": 0.082, "relaxation_settled": true, "thickest_mixed_layer_angstrom": 0.0, "contact_atoms": 48, "contact_atoms_over_3.6_angstrom_from_the_semiconductors": 34, "structure_from_the_learned_potential": {"lattice_angstrom": [[4.012, 5.692, 0.0], [-4.012, 5.692, 0.0], [-2.03, 2.539, 40.692]], "species": ["Ni", "Si", "Si", "Ni", "Si", "Si", "Si", "Ni", "Ni", "Ni", "Si", "Si", "In", "In", "P", "P", "P", "P", "Al", "Al", "In", "In", "P", "P", "Al", "P", "Al", "P", "In", "In", "P", "P", "Al", "P", "Al", "P", "In", "In", "P", "P", "Al", "P", "Al", "P", "In", "In", "P", "P", "Al", "P", "Al", "P", "P", "P", "In", "In", "Al", "Al", "P", "P", "P", "P", "In", "In", "Si", "Si", "Si", "Si", "Ni", "Ni", "Ni", "Ni", "Si", "Si", "Si", "Si", "Si", "Si", "Ni", "Ni", "Si", "Si", "Si", "Si", "Ni", "Ni", "Si", "Si", "Si", "Si", "Ni", "Ni", "Si", "Si", "Si", "Si", "Ni", "Ni", "Si", "Si"], "cartesian_positions_angstrom": [[0.01, 4.025, -15.908], [2.046, 5.207, -15.752], [-2.023, 5.206, -15.752], [0.011, 9.613, -15.728], [2.169, 8.319, -15.689], [-2.15, 8.32, -15.687], [0.012, 7.916, -14.169], [1.906, 6.712, -14.132], [-1.882, 6.711, -14.131], [0.014, 2.323, -14.11], [0.012, 5.393, -14.028], [0.011, 11.384, -13.904], [2.0, 8.411, -12.146], [-1.98, 8.41, -12.145], [0.01, 4.305, -12.039], [0.01, 10.111, -11.975], [-1.985, 6.981, -10.041], [1.998, 6.98, -10.041], [0.006, 5.673, -10.028], [0.006, 11.406, -9.997], [-1.993, 8.535, -8.03], [1.999, 8.534, -8.031], [0.003, 4.383, -8.028], [0.004, 10.093, -8.014], [-4.012, 5.692, -6.018], [-2.006, 6.986, -6.018], [0.0, 5.692, -6.018], [2.006, 6.986, -6.018], [2.006, 2.846, -4.012], [-2.006, 2.846, -4.012], [0.0, 10.09, -4.012], [0.0, 4.398, -4.012], [-4.012, 5.692, -2.006], [-2.006, 6.986, -2.006], [0.0, 5.692, -2.006], [2.006, 6.986, -2.006], [2.006, 2.846, 0.0], [-2.006, 2.846, 0.0], [0.0, 10.09, 0.0], [0.0, 4.398, 0.0], [-4.012, 5.692, 2.006], [-2.006, 6.986, 2.006], [0.0, 5.692, 2.006], [2.006, 6.986, 2.006], [2.006, 2.846, 4.012], [-2.006, 2.846, 4.012], [0.0, 10.09, 4.012], [0.0, 4.398, 4.012], [-4.012, 5.692, 6.018], [-2.006, 6.986, 6.018], [0.0, 5.692, 6.018], [2.006, 6.986, 6.018], [-0.004, 10.081, 8.024], [-0.004, 4.389, 8.024], [-2.011, 8.535, 8.024], [2.001, 8.535, 8.024], [-0.007, 11.384, 10.011], [-0.007, 5.692, 10.011], [-2.012, 6.965, 10.025], [2.0, 6.965, 10.026], [-0.009, 10.014, 11.966], [-0.01, 4.322, 11.966], [-2.017, 8.341, 12.145], [1.995, 8.34, 12.146], [-0.008, 5.251, 14.055], [-0.008, 10.943, 14.055], [-0.004, 7.73, 14.189], [-0.005, 2.038, 14.189], [2.001, 6.589, 14.246], [-2.011, 6.591, 14.243], [-0.009, 9.379, 15.839], [-0.01, 3.687, 15.84], [1.996, 4.986, 15.85], [-2.016, 4.982, 15.843], [1.997, 8.064, 15.953], [-2.015, 8.069, 15.947], [-0.01, 7.865, 17.685], [-0.009, 2.173, 17.685], [1.995, 6.506, 17.706], [-2.017, 6.509, 17.69], [-0.012, 5.169, 17.686], [-0.008, 10.862, 17.686], [-2.016, 4.996, 19.493], [1.996, 5.0, 19.508], [-0.013, 3.656, 19.503], [-0.009, 9.348, 19.502], [1.996, 8.005, 19.521], [-2.015, 8.019, 19.501], [-0.009, 7.84, 21.324], [-0.011, 2.147, 21.324], [1.994, 6.49, 21.336], [-2.018, 6.507, 21.288], [-0.011, 5.157, 21.328], [-0.011, 10.85, 21.326], [-2.017, 4.98, 23.095], [1.994, 4.986, 23.168], [-0.034, 3.65, 23.142], [0.01, 9.343, 23.141], [1.995, 7.981, 23.152], [-2.017, 8.049, 23.087]]}, "structure_relaxed_in_r2scan": {"lattice_angstrom": [[4.012, 5.692, 0.0], [-4.012, 5.692, 0.0], [-2.028, 2.576, 40.615]], "species": ["Ni", "Si", "Si", "Ni", "Si", "Si", "Si", "Ni", "Ni", "Ni", "Si", "Si", "In", "In", "P", "P", "P", "P", "Al", "Al", "In", "In", "P", "P", "Al", "P", "Al", "P", "In", "In", "P", "P", "Al", "P", "Al", "P", "In", "In", "P", "P", "Al", "P", "Al", "P", "In", "In", "P", "P", "Al", "P", "Al", "P", "P", "P", "In", "In", "Al", "Al", "P", "P", "P", "P", "In", "In", "Si", "Si", "Si", "Si", "Ni", "Ni", "Ni", "Ni", "Si", "Si", "Si", "Si", "Si", "Si", "Ni", "Ni", "Si", "Si", "Si", "Si", "Ni", "Ni", "Si", "Si", "Si", "Si", "Ni", "Ni", "Si", "Si", "Si", "Si", "Ni", "Ni", "Si", "Si"], "cartesian_positions_angstrom": [[0.009, 3.986, -15.872], [2.039, 5.175, -15.75], [-2.02, 5.175, -15.75], [0.009, 9.582, -15.693], [2.161, 8.294, -15.706], [-2.142, 8.295, -15.705], [0.01, 7.884, -14.143], [1.906, 6.692, -14.134], [-1.887, 6.692, -14.134], [0.01, 2.266, -14.102], [0.01, 5.381, -14.058], [0.009, 11.34, -13.928], [2.015, 8.424, -12.16], [-2.001, 8.423, -12.16], [0.007, 4.368, -12.044], [0.007, 10.12, -11.983], [-1.992, 6.999, -10.044], [2.001, 6.999, -10.044], [0.005, 5.699, -10.02], [0.004, 11.417, -10.001], [-1.994, 8.539, -8.03], [2.0, 8.539, -8.03], [0.003, 4.394, -8.027], [0.003, 10.1, -8.015], [-4.012, 5.692, -6.018], [-2.006, 6.986, -6.018], [0.0, 5.692, -6.018], [2.006, 6.986, -6.018], [2.006, 2.846, -4.012], [-2.006, 2.846, -4.012], [0.0, 10.09, -4.012], [0.0, 4.398, -4.012], [-4.012, 5.692, -2.006], [-2.006, 6.986, -2.006], [0.0, 5.692, -2.006], [2.006, 6.986, -2.006], [2.006, 2.846, 0.0], [-2.006, 2.846, 0.0], [0.0, 10.09, 0.0], [0.0, 4.398, 0.0], [-4.012, 5.692, 2.006], [-2.006, 6.986, 2.006], [0.0, 5.692, 2.006], [2.006, 6.986, 2.006], [2.006, 2.846, 4.012], [-2.006, 2.846, 4.012], [0.0, 10.09, 4.012], [0.0, 4.398, 4.012], [-4.012, 5.692, 6.018], [-2.006, 6.986, 6.018], [0.0, 5.692, 6.018], [2.006, 6.986, 6.018], [-0.003, 10.089, 8.024], [-0.004, 4.397, 8.024], [-2.009, 8.539, 8.034], [2.002, 8.538, 8.034], [-0.005, 11.393, 10.025], [-0.007, 5.701, 10.025], [-2.012, 6.974, 10.026], [2.0, 6.97, 10.024], [-0.006, 10.011, 11.979], [-0.012, 4.32, 11.979], [-2.015, 8.338, 12.169], [1.997, 8.331, 12.168], [-0.004, 5.251, 14.067], [-0.011, 10.943, 14.067], [-0.005, 7.698, 14.221], [-0.006, 2.006, 14.221], [2.0, 6.568, 14.275], [-2.012, 6.567, 14.268], [-0.012, 9.371, 15.86], [-0.008, 3.679, 15.86], [1.996, 4.971, 15.864], [-2.015, 4.965, 15.85], [1.996, 8.066, 15.971], [-2.016, 8.072, 15.965], [-0.009, 7.855, 17.687], [-0.011, 2.163, 17.688], [1.996, 6.495, 17.716], [-2.016, 6.497, 17.696], [-0.012, 5.175, 17.682], [-0.008, 10.867, 17.681], [-2.017, 4.984, 19.474], [1.995, 4.988, 19.495], [-0.011, 3.659, 19.5], [-0.011, 9.351, 19.5], [1.995, 8.021, 19.5], [-2.017, 8.032, 19.478], [-0.013, 7.83, 21.284], [-0.009, 2.139, 21.284], [1.994, 6.501, 21.3], [-2.017, 6.511, 21.254], [-0.014, 5.183, 21.283], [-0.009, 10.875, 21.283], [-2.018, 4.974, 23.03], [1.994, 4.983, 23.097], [-0.031, 3.655, 23.091], [0.008, 9.346, 23.09], [1.994, 7.999, 23.1], [-2.018, 8.055, 23.033]]}}], "notes_on_the_results": {"notes": ["the search could add or remove atoms at the chemical potentials given, as if from a reservoir, and the interface energy includes what that gained; had the two crystals been their only source, with pure elements left over or the alloy's proportions shifted, the same cells would give 1.12 J/m², or less if those elements reacted in turn"]}, "run_times": ["structure search with the learned potential PET-MAD, 4 runs (100 to 203 atoms): 544 to 1,384 s each on 16 vCPUs (AMD EPYC).", "r²SCAN relaxation in our DFT code, 3 runs (100 to 203 atoms): 64 to 274 s each on 16 vCPUs (AMD EPYC).", "r²SCAN single point in our DFT code (202 atoms): 1,303 s on 16 vCPUs (AMD EPYC).", "r²SCAN single point in our DFT code, 2 runs (100 to 203 atoms): 67 to 254 s each on 16 vCPUs (AMD EPYC)."]}